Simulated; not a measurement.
{"property": "hyperfine couplings of a paramagnetic defect, as ESR and ENDOR would see them", "host": "bixbyite In₂O₃", "formula": "In2O3", "defect": "Li on a site of In", "symbol": "Li_In", "charge": -1, "spin_S": "1/2", "lies_on": "site 2 of In's 2 kinds (6 O at a mean 2.19 Å in the crystal)", "method": "Every coupling is calculated by DFT, and not measured, in the plane-wave PAW program VASP 6.6.1 (a patched build), with the tensors as in Szász, Hornos, Marsman and Gali (Phys. Rev. B 88, 075202). Each is under its method's name: the screened hybrid HSE06; DD-PBE0, an unscreened hybrid with a share of 1/ε∞ = 0.232 of exact exchange (with ε∞ from r²SCAN in our DFT code); the meta-GGA r²SCAN; or the GGA PBEsol. With less exact exchange a trapped carrier tends to spread further. The cell has 160 sites, on r²SCAN's lattice from our DFT code, with the Γ point alone, a cutoff of 435 eV and the PAW files In_d, Li_sv_GW and O. The starting structure and the spin came from an earlier search over sites, shapes and spins, in r²SCAN and HSE06 in our DFT code. HSE06 relaxed it at that spin, aiming at forces under 0.05 eV/Å. Each method was then made self-consistent at that one structure and spin, from HSE06's orbitals. The contact term includes VASP's perturbative term for the core's polarisation at O, which VASP finds with a GGA's potential in every method. It leaves out the frozen core's polarisation at In. The calculation is scalar-relativistic, with no spin–orbit coupling, and so has no g shift and no orbital term. It has no vibrations either. Nuclear spins, moments and abundances are from EasySpin's table, after Stone (IAEA INDC(NDS)-0658 and 0650).", "lab_check": "For nuclei other than transition-metal guests' own, the method passed its check against 73 measured couplings of 45 centres: HSE06's median error in a coupling's size was 7%, with 65 within 30%. DD-PBE0's was 7%, r²SCAN's 10% and PBEsol's 19%. HSE06's median error in 16 measured quadrupole couplings' sizes was 8%, and 58 of 71 centres had the point group of their source's model. Signs weren't checked, and many of the measured values were read from abstracts or from others' tables. Another 8 measured centres have no finished calculation.", "known_error": "In tests in HSE06 on a few centres, the largest coupling of the atom with the most spin changed by up to 7% in a cell twice as large (5 centres, in SiC, AlN, Si₃N₄ and HfO₂), by up to 3% with a higher cutoff and finer grids (9 centres), and by under 1% when relaxed further (10). In the first two of those tests, weaker couplings changed by up to 11% and 6%. All of those were at the Γ point. For five more centres in smaller cells of InGaZnO₄, In₂O₃ and ZnO, three of them at a mean-value point, the higher cutoff and finer grids changed none by over 4%. In narrower gaps the spin reaches further, and the errors are larger: for Se⁺ in Si, in PBEsol, 512 sites on a mesh changed the nearest Si's coupling by about 20%, and a weaker one by over a factor of two. Each PAW file was tested on a few small radicals or free ions, against all-electron X2C in PySCF in the same functional, with the coupling's operator by our own code. Each isotope below has VASP's error in a for the worst test with s-like spin, and for the worst with pure p or d spin, whose a comes from polarisation alone, where there was such a test. Those errors are percentages of the all-electron HSE06 value, and a positive one lies on the side away from zero. With p or d spin, much of r²SCAN's and PBEsol's difference from HSE06 in a is this error in the core's treatment, so b and the atoms' spins compare the functionals more fairly. The field gradients weren't tested in that way. Quadrupole couplings of B, Zn, Ga, Ge and In may be somewhat off. Searching 47 defects again, with three times the random moves, found a state that was over 0.1 eV lower at 5 of their 154 stable charges (3%), all in oxides.", "definitions": "Couplings are for H = S·A·I, with the state's whole spin S, and include the sign of the isotope's magnetic moment. The isotropic part a is the contact term. The axial part b is half of the dipolar principal value of largest size, so an axial tensor has a + 2b along its axis and a − b across it. At g = 2, 28.0 MHz splits a line by 1 mT. Vzz is the electric field gradient's principal value of largest size, and η is |Vxx − Vyy|/|Vzz|. In the methods other than HSE06, b and Vzz are from the principal values whose axes lie nearest to HSE06's. An atom's spin is the net spin, in electrons, of all the space that is nearer to it than to any other atom, so a vacancy's is shared among its neighbours. The parts by angular momentum are those within its PAW sphere, which misses much of a diffuse orbital and can take in some of a neighbour's. Places are in Å from the defect's middle. They and the axes are in the Cartesian frame of the primitive cell below. A small v is a vacancy.", "notes": ["In the search this charge was never the lowest, at any Fermi level in the gap, so it would be seen only out of equilibrium, as after light or irradiation.", "The quadrupole coupling of Li may be somewhat too large. "], "structure_in_HSE06": {"in_words": "One Li lies on a 6-fold site of In, with 5 O at 1.92 to 2.41 Å.", "atoms_as_element_x_y_z_spin": ["Li 0.00 0.00 0.00 0.00", "O 1.06 -1.35 -0.86 0.00", "O -1.24 -1.24 1.15 0.04", "O 1.18 1.50 -1.34 0.00", "O -1.70 1.06 -1.20 0.02", "O 1.51 1.07 1.55 0.01", "O -1.39 1.60 1.79 0.86"]}, "spin_on_all_atoms_by_element": {"HSE06": {"In": -0.02, "Li": 0.0, "O": 1.02}, "DD-PBE0": {"In": -0.02, "Li": 0.0, "O": 1.02}, "r²SCAN": {"In": -0.03, "Li": 0.0, "O": 1.03}, "PBEsol": {"In": -0.02, "Li": 0.0, "O": 1.02}}, "isotopes": {"⁷Li": {"I": "3/2", "γ/2π_MHz/T": 16.548, "Q_barn": -0.04, "natural_abundance_percent": 92.41, "tests_on_radicals": {"with s-like spin": {"all_electron_a_in_HSE06_MHz": 385, "VASP's_error_percent": {"HSE06": -5, "r²SCAN": -7, "PBEsol": -4}}}}, "¹⁷O": {"I": "5/2", "γ/2π_MHz/T": -5.774, "Q_barn": -0.0256, "natural_abundance_percent": 0.038, "tests_on_radicals": {"with s-like spin": {"all_electron_a_in_HSE06_MHz": -275, "VASP's_error_percent": {"HSE06": 3, "r²SCAN": 15, "PBEsol": 6}}, "with pure p spin": {"all_electron_a_in_HSE06_MHz": -58.8, "VASP's_error_percent": {"HSE06": 5, "r²SCAN": 69, "PBEsol": 19}}, "VASP's_error_in_b_in_HSE06_percent": 2}}, "¹¹⁵In": {"I": "9/2", "γ/2π_MHz/T": 9.386, "Q_barn": 0.77, "natural_abundance_percent": 95.71, "tests_on_radicals": {"with s-like spin": {"all_electron_a_in_HSE06_MHz": 3007, "VASP's_error_percent": {"HSE06": -3, "r²SCAN": 0, "PBEsol": 1}}, "with pure p spin": {"all_electron_a_in_HSE06_MHz": -489, "VASP's_error_percent": {"HSE06": -3, "r²SCAN": 2, "PBEsol": -2}}, "VASP's_error_in_b_in_HSE06_percent": 0}}}, "about_the_shells": "No symmetry was imposed on the runs. The approximate point group has those of the crystal's operations that keep the nearby atoms within 0.07 Å (0.2 Å in a flexible network, if its bonds match), and the main spins and their couplings within 15%, in HSE06 or on a mesh if one was run. Spins and tensors are averaged over it, since the supercell and its k-point often have less symmetry than the defect. Where they split like nuclei by more than that, the group found is too low. A shell is the nuclei of one element that lie about as far from the defect's middle and whose principal values match within about 5% of the largest, by symmetry or by chance. Its values are their mean, and its place, neighbours and axis are those of one of them. Only the defect's own atoms, those with the most spin and the most strongly coupled are given, and none that lies nearly as close to the defect's image in the next cell. The values are for one frozen structure, whose spin can be gathered on fewer atoms than ESR finds. A real centre that hops or tunnels between like distortions shows their average, and one on another of the host's sites may differ.", "approximate_point_group": "C1", "shells": [{"nucleus": "⁷Li", "count": 1, "role": "the defect's own", "place_Å": "0.00 0.00 0.00", "from_the_nearest_atom_with_the_most_spin_Å": 2.78, "neighbours": "3 O at 1.92 to 2.33 Å", "spin_on_each_atom": {"HSE06": -0.001, "DD-PBE0": -0.001, "r²SCAN": -0.002, "PBEsol": -0.001}, "isotropic_a_MHz": {"HSE06": -1.76, "DD-PBE0": -1.81, "PBEsol": -1.17}, "axial_b_MHz": {"HSE06": 1.37, "DD-PBE0": 1.35, "r²SCAN": 1.14, "PBEsol": 0.82}, "principal_values_in_HSE06_MHz": [-3.21, -3.04, 0.98], "axis_of_b_in_HSE06": "-0.51 0.56 0.65", "quadrupole_coupling_eQVzz/h_MHz": {"HSE06": -0.14, "DD-PBE0": -0.14, "r²SCAN": -0.16, "PBEsol": -0.15}}, {"nucleus": "¹⁷O", "count": 1, "role": "the one with the most spin in HSE06", "place_Å": "-1.39 1.60 1.79", "neighbours": "3 In at 2.17 to 2.28 Å", "spin_on_each_atom": {"HSE06": 0.861, "DD-PBE0": 0.852, "r²SCAN": 0.749, "PBEsol": 0.588}, "spin_in_its_sphere_in_HSE06": {"s": 0.012, "p": 0.689}, "isotropic_a_MHz": {"HSE06": -49.1, "DD-PBE0": -47.4, "r²SCAN": -90.9, "PBEsol": -23.3}, "core's_part_of_a_in_HSE06_MHz": 110, "axial_b_MHz": {"HSE06": -127, "DD-PBE0": -127, "r²SCAN": -113, "PBEsol": -86.1}, "principal_values_in_HSE06_MHz": [-304, 78.6, 78.0], "axis_of_b_in_HSE06": "-0.43 0.63 0.64", "quadrupole_coupling_eQVzz/h_MHz": {"HSE06": -13.3, "DD-PBE0": -13.1, "r²SCAN": -11.0, "PBEsol": -7.08}, "η_in_HSE06": 0.07}, {"nucleus": "¹¹⁵In", "count": 1, "place_Å": "0.39 2.44 2.71", "from_the_nearest_atom_with_the_most_spin_Å": 2.17, "neighbours": "6 O at 2.11 to 2.20 Å", "spin_on_each_atom": {"HSE06": -0.009, "DD-PBE0": -0.009, "r²SCAN": -0.009, "PBEsol": -0.007}, "spin_in_its_sphere_in_HSE06": {"s": -0.005, "p": -0.007, "d": -0.001}, "isotropic_a_MHz": {"HSE06": -110, "DD-PBE0": -109, "r²SCAN": -115, "PBEsol": -114}, "axial_b_MHz": {"HSE06": -3.22, "DD-PBE0": -3.21, "r²SCAN": -3.37, "PBEsol": -2.41}, "principal_values_in_HSE06_MHz": [-117, -109, -106], "axis_of_b_in_HSE06": "0.99 0.09 0.09", "quadrupole_coupling_eQVzz/h_MHz": {"HSE06": -158, "DD-PBE0": -157, "r²SCAN": -141, "PBEsol": -131}, "η_in_HSE06": 0.23}, {"nucleus": "¹¹⁵In", "count": 1, "place_Å": "-2.66 -0.18 2.35", "from_the_nearest_atom_with_the_most_spin_Å": 2.26, "neighbours": "6 O at 2.13 to 2.26 Å", "spin_on_each_atom": {"HSE06": -0.006, "DD-PBE0": -0.006, "r²SCAN": -0.006, "PBEsol": -0.005}, "spin_in_its_sphere_in_HSE06": {"s": -0.003, "p": -0.005, "d": -0.001}, "isotropic_a_MHz": {"HSE06": -67.6, "DD-PBE0": -66.9, "r²SCAN": -72.9, "PBEsol": -74.7}, "axial_b_MHz": {"HSE06": -2.4, "DD-PBE0": -2.38, "r²SCAN": -2.64, "PBEsol": -2.24}, "principal_values_in_HSE06_MHz": [-72.4, -66.4, -63.9], "axis_of_b_in_HSE06": "0.76 0.57 -0.31", "quadrupole_coupling_eQVzz/h_MHz": {"HSE06": 179, "DD-PBE0": 178, "r²SCAN": 160, "PBEsol": 146}, "η_in_HSE06": 0.82}, {"nucleus": "¹¹⁵In", "count": 1, "place_Å": "-2.66 2.41 0.08", "from_the_nearest_atom_with_the_most_spin_Å": 2.28, "neighbours": "6 O at 2.09 to 2.28 Å", "spin_on_each_atom": {"HSE06": -0.005, "DD-PBE0": -0.005, "r²SCAN": -0.005, "PBEsol": -0.005}, "spin_in_its_sphere_in_HSE06": {"s": -0.002, "p": -0.005, "d": -0.001}, "isotropic_a_MHz": {"HSE06": -56.5, "DD-PBE0": -55.7, "r²SCAN": -60.2, "PBEsol": -67.2}, "axial_b_MHz": {"HSE06": -1.98, "DD-PBE0": -1.94, "r²SCAN": -2.05, "PBEsol": -1.76}, "principal_values_in_HSE06_MHz": [-60.5, -55.4, -53.7], "axis_of_b_in_HSE06": "0.64 -0.23 0.73", "quadrupole_coupling_eQVzz/h_MHz": {"HSE06": 184, "DD-PBE0": 183, "r²SCAN": 166, "PBEsol": 160}, "η_in_HSE06": 0.72}, {"nucleus": "¹⁷O", "count": 1, "place_Å": "-1.27 3.36 3.75", "from_the_nearest_atom_with_the_most_spin_Å": 2.64, "neighbours": "4 In at 2.16 to 2.28 Å", "spin_on_each_atom": {"HSE06": 0.079, "DD-PBE0": 0.082, "r²SCAN": 0.111, "PBEsol": 0.135}, "spin_in_its_sphere_in_HSE06": {"s": 0.002, "p": 0.073}, "isotropic_a_MHz": {"HSE06": -13.6, "DD-PBE0": -13.0, "r²SCAN": -18.7, "PBEsol": -8.05}, "core's_part_of_a_in_HSE06_MHz": 12.2, "axial_b_MHz": {"HSE06": -14.3, "DD-PBE0": -14.8, "r²SCAN": -19.4, "PBEsol": -21.8}, "principal_values_in_HSE06_MHz": [-42.2, 0.97, 0.57], "axis_of_b_in_HSE06": "0.14 0.66 0.74", "quadrupole_coupling_eQVzz/h_MHz": {"HSE06": -1.13, "DD-PBE0": -1.14, "r²SCAN": -1.22, "PBEsol": -1.48}, "η_in_HSE06": 0.56}, {"nucleus": "¹¹⁵In", "count": 1, "place_Å": "-0.07 4.63 5.23", "from_the_nearest_atom_with_the_most_spin_Å": 4.77, "neighbours": "6 O at 2.13 to 2.28 Å", "spin_on_each_atom": {"HSE06": 0.0, "DD-PBE0": 0.0, "r²SCAN": 0.001, "PBEsol": 0.002}, "spin_in_its_sphere_in_HSE06": {"s": -0.001, "d": 0.002}, "isotropic_a_MHz": {"HSE06": -35.6, "DD-PBE0": -35.8, "r²SCAN": -54.2, "PBEsol": -54.9}, "axial_b_MHz": {"HSE06": 1.52, "DD-PBE0": 1.62, "r²SCAN": 2.1, "PBEsol": 2.76}, "principal_values_in_HSE06_MHz": [-37.2, -37.0, -32.6], "axis_of_b_in_HSE06": "0.51 0.61 0.61", "quadrupole_coupling_eQVzz/h_MHz": {"HSE06": -95.1, "DD-PBE0": -95.0, "r²SCAN": -91.1, "PBEsol": -93.0}, "η_in_HSE06": 0.88}, {"nucleus": "¹⁷O", "count": 1, "place_Å": "-1.24 -1.24 1.15", "from_the_nearest_atom_with_the_most_spin_Å": 2.92, "neighbours": "1 Li at 2.09 Å and 3 In at 2.15 to 2.18 Å", "spin_on_each_atom": {"HSE06": 0.035, "DD-PBE0": 0.036, "r²SCAN": 0.057, "PBEsol": 0.069}, "spin_in_its_sphere_in_HSE06": {"s": 0.001, "p": 0.032}, "isotropic_a_MHz": {"HSE06": -5.49, "DD-PBE0": -5.32, "r²SCAN": -8.36, "PBEsol": -3.04}, "core's_part_of_a_in_HSE06_MHz": 5.28, "axial_b_MHz": {"HSE06": -6.45, "DD-PBE0": -6.68, "r²SCAN": -9.71, "PBEsol": -10.9}, "principal_values_in_HSE06_MHz": [-18.4, 1.16, 0.77], "axis_of_b_in_HSE06": "0.00 0.99 0.12", "quadrupole_coupling_eQVzz/h_MHz": {"HSE06": 2.65, "DD-PBE0": 2.66, "r²SCAN": 2.72, "PBEsol": 2.71}, "η_in_HSE06": 0.22}], "agreement_between_methods": {"about": "Each is against HSE06. The overlap is 1 − Σ|s − s′|/Σ(|s| + |s′|) over all atoms, and is 1 where their spins are the same. The counts and the mean are over the shells above that have a principal value of 5 MHz or more in HSE06, and the mean is of the changes' sizes, in the principal value whose axis lies nearest to that of HSE06's largest. DD-PBE0 has nearly HSE06's share of exact exchange in this host, so their agreement is little test.", "DD-PBE0": {"overlap_of_the_atoms'_spins": 0.99, "shells_with_the_same_sign_of_a": "7 of 7", "same_strongest_shell": true, "mean_change_in_the_largest_principal_value_percent": 1}, "r²SCAN": {"overlap_of_the_atoms'_spins": 0.89, "shells_with_the_same_sign_of_a": "7 of 7", "same_strongest_shell": true, "mean_change_in_the_largest_principal_value_percent": 23}, "PBEsol": {"overlap_of_the_atoms'_spins": 0.74, "shells_with_the_same_sign_of_a": "7 of 7", "same_strongest_shell": true, "mean_change_in_the_largest_principal_value_percent": 25}}, "host_crystal": {"space_group": "Ia-3", "primitive_cell_Å": ["5.0785 5.0785 5.0785", "5.0785 -5.0785 -5.0785", "-5.0785 5.0785 -5.0785"], "supercell_matrix": [[-1, 1, 0], [-1, -1, -2], [-1, -2, -1]], "nearest_image_Å": 14.4}, "run_times": ["a rough start in PBEsol or PBEsol+U, an HSE06 relaxation, and the couplings in HSE06 and then in the three other methods, in VASP (160 atoms): 6,932 s on 32 vCPUs (AMD EPYC)."]}